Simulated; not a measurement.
{"formula": "C9H8N4O2S", "space_group": "P-1", "property": "refractive index and optical absorption", "method": {"name": "r²SCAN+rVV10 by independent particles, moved to HSE06's gap, without excitons, local fields, phonons or spin–orbit coupling", "program": "dft", "known_error": "In our tests on three crystals of molecules or rare-gas atoms the refractive index was 6 to 9% too high, partly because their relaxed cells are denser than the measured ones."}, "notes": ["Local fields, which are strong in a molecule or a molecular ion, would lower the index most along its bonds, and can halve the birefringence, though they hardly changed a carbonate's.", "The onsets rest on HSE06's gap, which is too narrow in such crystals, and leave out excitons, which lower a real edge and so take back much of that error, or reverse it. In our two tests, that gap lay 0.3 and 0.4 eV above the measured edge of absorption.", "Coordinates of k are in the reciprocal axes of the conventional cell."], "caution": "Some of these results are doubtful; see the notes after them.", "structure": {"cell": {"a": 4.974, "b": 5.54, "c": 17.589, "alpha": 81, "beta": 85.32, "gamma": 79.02}, "sites": [["C", "2i", 0.065, 0.0443, 0.2169], ["C", "2i", 0.0841, 0.205, 0.1483], ["C", "2i", 0.0568, 0.8045, 0.9158], ["C", "2i", 0.1037, 0.1317, 0.778], ["C", "2i", 0.138, 0.3029, 0.7036], ["C", "2i", 0.2225, 0.982, 0.9102], ["C", "2i", 0.2473, 0.1432, 0.842], ["C", "2i", 0.3297, 0.0825, 0.4249], ["C", "2i", 0.3561, 0.1857, 0.65], ["H", "2i", 0.0573, 0.6451, 0.3246], ["H", "2i", 0.0389, 0.6767, 0.9682], ["H", "2i", 0.0267, 0.2301, 0.4991], ["H", "2i", 0.1822, 0.0575, 0.2649], ["H", "2i", 0.198, 0.4724, 0.7152], ["H", "2i", 0.253, 0.428, 0.4535], ["H", "2i", 0.3344, -0.0066, 0.9595], ["H", "2i", 0.379, 0.2804, 0.8383], ["O", "2i", 0.2926, 0.5203, 0.0816], ["O", "2i", 0.3712, 0.4047, 0.2023], ["N", "2i", 0.1828, 0.2662, 0.4596], ["N", "2i", 0.2613, 0.3895, 0.1436], ["N", "2i", 0.2717, 0.8568, 0.4305], ["N", "2i", 0.4523, 0.707, 0.3873], ["S", "2i", 0.38, 0.8795, 0.6346]], "relaxed_in": "r²SCAN+rVV10", "starting_structure": "a measured one from the Crystallography Open Database"}, "values": {"refractive_index_at_long_wavelengths": 1.87, "electronic_permittivity": 3.49, "refractive_index_at_589_nm": 1.93, "refractive_index_at_589_nm_by_polarisation": {"at 45° from a": 1.74, "at 14° from c": 1.93, "at 42° from b": 2.11}, "birefringence_at_long_wavelengths": 0.319, "birefringence_at_589_nm": 0.369, "abbe_number": null, "onset_of_direct_absorption_at_1_per_μm_eV": 2.7, "onset_above_band_gap_eV": 0.13, "onset_of_direct_absorption_at_10_per_μm_eV": 4.01, "direct_absorption_at_589_nm_per_μm": 0, "efficiency_of_an_ideal_solar_cell_0.5_μm_thick_by_direct_absorption_percent": 5.1}, "ground_state": {"method": "r²SCAN+rVV10", "program": "dft", "energy_above_hull_meV_per_atom": 354, "magnetic_order": "none"}, "notes_on_the_results": {"notes": ["Every transition is moved up by 0.89 eV, which makes the least direct gap 2.57 eV, as in HSE06. That is also its band gap.", "The transition across r²SCAN+rVV10's least direct gap, at the zone-boundary point k = (0.5, 0.5, 0), is weak: its Kane energy 2|p|²/m is 0.01 eV, as a mean over polarisations. The first transition at that point whose mean Kane energy is 1 eV or more lies 1.46 eV higher.", "Some polarisation reaches 1 per μm at 2.66 eV, but from 3.12 to 3.71 eV none does, and only at 4.34 eV do they all. The first polarisation lies at 44° from c and the last at 52° from b, 43° apart. In between, the strongest absorption falls back to 0.00 per μm, at 3.38 eV.", "Up to 10 eV, the mean ε₂, smoothed by 0.1 eV, has peaks of 0.15 at 2.8 eV, 2.6 at 4.6 eV and 4.6 at 6.4 eV.", "The mean index rises by 0.0721 from 656 to 486 nm, for an Abbe number of 13.0, which doesn't count, since the crystal absorbs at or near those wavelengths.", "Sunlight (AM1.5G) offers 5.4 mA/cm² above the band gap of 2.57 eV, of which a film 500 nm thick on a mirror, with no reflection at its front, absorbs 2.5. With only the radiative loss of a perfect absorber with that gap, a film's efficiency would be 5.1%.", "A weaker band lies below the main absorption, and the onset at 1 per μm may be either's.", "The remaining notes are on the crystal's structure and ground state.", "Its volume ends 5% smaller than in the measured structure from which it began. The calculation leaves out thermal and zero-point expansion.", "In our tests on crystals of molecules, so narrow a gap in r²SCAN+rVV10 was typically 25 to 40% narrower than HSE06's, which may itself be too narrow."]}, "run_times": {"this_property": ["HSE06 single point with band energies (48 atoms, 24 k-points, bands at 5 k-points): 27 s on 32 vCPUs (AMD EPYC).", "r²SCAN+rVV10 single point with independent-particle optics (48 atoms, 40 k-points, 20-point k-mesh for the optics, 197 bands, k·p interpolation between the k-points): 31 s on 16 vCPUs (AMD EPYC).", "r²SCAN+rVV10 single point with independent-particle optics (48 atoms, 40 k-points, 1 k-point for the optics, 62 empty bands): 26 s on 16 vCPUs (AMD EPYC).", "Together these used 30 vCPU-minutes."]}}